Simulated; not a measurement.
{"formula": "Ca2TiO4", "space_group": "I4/mmm", "property": "spin–orbit splittings at the band edges", "method": {"name": "r²SCAN with spin–orbit coupling", "program": "dft", "known_error": "In our tests on 11 semiconductors with no atom heavier than tellurium, r²SCAN's split-off energies were typically 5% under the measured ones (in Carrier and Wei, arXiv:cond-mat/0403409), while its gaps are usually too narrow, and its spin splittings have had only one test against measurement (Sakano et al., arXiv:1205.3005)."}, "notes": ["The bands, and so the gap, were made self-consistent with spin–orbit coupling, with no atom moved.", "The crystal has an inversion, which with time reversal keeps every level twofold, so no band's spins are split.", "Coordinates of k are in the reciprocal axes of the conventional cell.", "The remaining notes are on the crystal's structure and ground state.", "The gap in r²SCAN is typically 20 to 30% too narrow, by our tests."], "caution": "The crystal's structure or ground state is in some doubt; see the notes after the results.", "structure": {"cell": {"a": 3.817, "c": 11.887}, "sites": [["Ca", "4e", 0, 0, 0.3538], ["Ti", "2a", 0, 0, 0], ["O", "4c", 0, 0.5, 0], ["O", "4e", 0, 0, 0.1657]], "relaxed_in": "r²SCAN", "starting_structure": "a calculated one from the Materials Project"}, "values": {"r²SCAN_gap_without_the_coupling_eV": 2.35, "r²SCAN_gap_with_the_coupling_eV": 2.35, "valence_top_at": "zone-boundary point k = (0.5, 0.5, 0)", "conduction_bottom_at": "Γ", "valence_spin_splitting_meV": 0, "valence_spin_splitting_coefficient_α_eV_Å": 0, "conduction_spin_splitting_meV": 0, "conduction_spin_splitting_coefficient_α_eV_Å": 0}, "ground_state": {"method": "r²SCAN", "program": "dft", "energy_above_hull_meV_per_atom": 43, "magnetic_order": "none"}, "notes_on_the_results": {"notes": ["Without the coupling, neither edge is a threefold level that lies clear of the other bands, so no split-off energy is given.", "The remaining notes are on the crystal's structure and ground state.", "The crystal lies 43 meV per atom above another structure of this formula, one built by analogy with a form of Ca₂GeO₄, in space group Pnma."]}, "run_times": {"this_property": ["r²SCAN+SOC single point with band energies (7 atoms, 100 k-points, with a search for the band edges over many further k-points): 8 s on 16 vCPUs (AMD EPYC)."]}}